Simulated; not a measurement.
{"formula": "KCuZrSe3", "space_group": "Cmcm", "property": "electronic permittivity and Born charges", "method": {"name": "HSE06 perturbation theory, with the ions held, on the structure from r²SCAN", "program": "dft", "known_error": "In our tests of HSE06 on 19 crystals without moments, the electronic permittivity was typically 2% from the measured one, and at worst 35% too low."}, "notes": ["The structure's stability wasn't tested in HSE06.", "The remaining notes are on the crystal's structure and ground state.", "r²SCAN puts Cu's and Ag's filled d levels too high, so such a compound's gap is typically 0.6 to 1.1 eV too narrow, and can close."], "caution": "Some of these results are doubtful; see the notes after them.", "structure": {"cell": {"a": 3.898, "b": 14.682, "c": 10.206}, "sites": [["K", "4c", 0, 0.2519, 0.25], ["Cu", "4c", 0, 0.5328, 0.25], ["Zr", "4a", 0, 0, 0], ["Se", "4c", 0, 0.9328, 0.25], ["Se", "8f", 0, 0.3765, 0.5541]], "relaxed_in": "r²SCAN", "starting_structure": "a calculated one from the Materials Project"}, "values": {"electronic_permittivity": null, "refractive_index": null, "principal_refractive_indices": null, "birefringence": null, "reflectance_below_the_gap": null, "electronic_polarisability_Å3_per_formula_unit": null, "electronic_permittivity_tensor": null, "born_charges_e": null}, "ground_state": {"method": "r²SCAN", "program": "dft", "energy_above_hull_meV_per_atom": 0, "magnetic_order": "none"}, "notes_on_the_results": {"notes": ["The numbers that follow are only as calculated, and are too unsure to count as results. The response to a field didn't converge with the k-points of our usual mesh, and no finer one was run.", "Electronic permittivity ε∞, with the ions held: 8.48 along a, 4.62 along b and 8.59 along c, with a mean of 7.23. Well below the gap and above the vibrations, the mean gives a refractive index of 2.689, and the birefringence is 0.781.", "Born charges in e, as means over directions: K +1.40 (principal values +1.06, +1.21 and +1.92), Cu +0.03 (principal values −0.22, +0.14 and +0.18), Zr +5.92 (principal values +2.02, +7.75 and +8.00), Se1 −2.41 (principal values −4.97, −1.29 and −0.96), Se2 −2.47 (principal values −3.95, −1.98 and −1.49).", "Where the gap without exact exchange is narrow or closed, as it is here, HSE06's electronic permittivity can be far off."]}, "run_times": {"this_property": ["HSE06 single point (12 atoms, 48 k-points): 27 s on 16 vCPUs (AMD EPYC).", "HSE06 DFPT permittivity and Born charges with their ground state (12 atoms, 48 k-points): 25 min on 32 vCPUs (AMD EPYC).", "Together these used 14 vCPU-hours."]}}